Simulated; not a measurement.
{"formula": "Ag3AuSe2", "space_group": "R32", "property": "spin–orbit splittings at the band edges", "method": {"name": "r²SCAN with spin–orbit coupling", "program": "dft", "known_error": "In our tests on 11 semiconductors with no atom heavier than tellurium, r²SCAN's split-off energies were typically 5% under the measured ones (in Carrier and Wei, arXiv:cond-mat/0403409), while its gaps are usually too narrow, and its spin splittings have had only one test against measurement (Sakano et al., arXiv:1205.3005)."}, "notes": ["The bands, and so the gap, were made self-consistent with spin–orbit coupling, with no atom moved.", "Coordinates of k are in the reciprocal axes of the conventional cell.", "The remaining notes are on the crystal's structure and ground state.", "r²SCAN puts Cu's and Ag's filled d levels too high, so such a compound's gap is typically 0.6 to 1.1 eV too narrow, and can close."], "caution": "Some of these results are doubtful; see the notes after them.", "values": {"r²SCAN_gap_without_the_coupling_eV": 0.18, "r²SCAN_gap_with_the_coupling_eV": 0.11, "valence_top_at": "near k = (0, 0, 0.75)", "conduction_bottom_at": "near k = (0.03, 0.01, 0)", "valence_spin_splitting_meV": 170, "conduction_spin_splitting_meV": 22, "conduction_spin_splitting_coefficient_α_eV_Å": 0.36}, "measured": ["Measured on Ag3AuSe2 (I4132): band gap 0.9 eV (powder, diffuse reflectance)."], "structure": {"cell": {"a": 7.378, "c": 8.516}, "sites": [["Ag", "9d", 0.7017, 0, 0], ["Au", "3b", 0, 0, 0.5], ["Se", "6c", 0, 0, 0.2092]], "relaxed_in": "r²SCAN", "starting_structure": "a calculated one from the Alexandria database"}, "ground_state": {"method": "r²SCAN", "program": "dft", "energy_above_hull_meV_per_atom": 34, "magnetic_order": "none"}, "notes_on_the_results": {"notes": ["In so narrow a gap the coupling may have inverted the bands, which this calculation doesn't check.", "r²SCAN's gap with the coupling, 0.11 eV, is well under HSE06's with spin–orbit coupling, 0.53, which can make the spin splittings many times too large.", "Without the coupling, neither edge is a threefold level that lies clear of the other bands, so no split-off energy is given.", "Spins at the valence edge: the band's two branches lie 172 meV apart, with their spins along [0 0 1]. The edge is a valley away from the k-points at which time reversal makes them meet, so it has no linear coefficient. Of such points the band comes nearest to the edge at the zone-boundary point k = (0.5, 0.5, 0), 325 meV lower, near which its branches part by 2αk, with α of 0.74 eV Å roughly along [1 −1 −1] and next to nothing across it.", "Spins at the conduction edge: the band's two branches lie 22 meV apart. The edge lies 0.031 Å⁻¹ from Γ, where time reversal makes them meet, and 5.5 meV lower than the band there. Near Γ they part by 2αk, with a linear coefficient α of 0.36 eV Å across [0 0 1] and 0.09 along it. The spins point towards the point or away from it, in a radial pattern. Their component along any one axis makes up at most 48% of their squared length, with each direction of k weighted by its splitting squared. Rashba's pattern makes up 0% of the spins' squared length, with the same weights.", "The remaining notes are on the crystal's structure and ground state.", "The crystal lies 34 meV per atom above another structure of this formula, a measured one (COD 9004898) in space group I4_132."]}, "run_times": {"this_property": ["r²SCAN+SOC single point with band energies (6 atoms, 112 k-points, with a search for the band edges over many further k-points): 20 s on 16 vCPUs (AMD EPYC)."]}}